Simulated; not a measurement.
{"formula": "Eu5Sn2As6", "space_group": "Pbam", "property": "band gap", "method": {"name": "HSE06, without phonons or spin–orbit coupling", "program": "dft", "known_error": "In our tests HSE06 and r²SCAN disagreed on which magnets are half-metals, as on Co₂MnSi and Co₂FeSi, and we have no test of one spin's gap against measurement."}, "notes": ["The run keeps the crystal's symmetry, so it could miss a gap that needs orbitals or charges to order.", "HSE06 exaggerates a metal's splitting of the spins, and can make a half-metal of one that really has no such gap, or no moments.", "The remaining notes are on the crystal's structure and ground state.", "r²SCAN can make the volume of a compound of divalent Eu 5% too small."], "caution": "The crystal's structure or ground state is in some doubt; see the notes after the results.", "structure": {"cell": {"a": 12.089, "b": 13.735, "c": 4.205}, "sites": [["Eu", "2a", 0, 0, 0], ["Eu", "4g", 0.1253, 0.2448, 0], ["Eu", "4g", 0.1305, 0.566, 0], ["Sn", "4h", 0.2094, 0.8927, 0.5], ["As", "4g", 0.125, 0.7982, 0], ["As", "4h", 0.0733, 0.3963, 0.5], ["As", "4h", 0.1689, 0.0824, 0.5]], "relaxed_in": "r²SCAN+rVV10", "starting_structure": "a measured one from the Crystallography Open Database"}, "values": {"band_gap_eV": 0.0, "gap_of_one_spin_eV": 0.79}, "ground_state": {"method": "r²SCAN+rVV10", "program": "dft", "energy_above_hull_meV_per_atom": 0, "band_gap_eV": 0.0, "band_gap_with_spin_orbit_eV": 0.0, "magnetic_order": "ferromagnetic"}, "notes_on_the_results": {"notes": ["The bands touch, cross or nearly do, so any gap is under 0.05 eV.", "The band edges aren't followed once the gap has closed, so how far the bands overlap or have crossed is unknown.", "It is a half-metal in HSE06: the minority spin has a gap of 0.79 eV, with the Fermi level about 0.7 eV above the gap's lower edge.", "In r²SCAN+rVV10 it isn't a half-metal.", "The remaining notes are on the crystal's structure and ground state.", "r²SCAN puts europium's filled 4f states too high, which often closes a gap, and then makes its magnetic order unreliable. In that functional the crystal's electrons nearly fill whole bands, so the real one may well be a semiconductor.", "Spin–orbit coupling takes the ground state's density of states at the Fermi level from 0.22 to 0.50 per eV per atom.", "r²SCAN+rVV10 can choose the wrong magnetic order in a metal."]}, "run_times": {"this_property": ["HSE06 single point with band energies, 2 runs (26 atoms, 12 k-points, bands at 8 k-points, spin-polarised): 3.0 to 5.2 min each on 32 vCPUs (Intel Xeon).", "PBEsol+U single point, 2 runs (26 atoms, 4 k-points, spin-polarised): 23 s each on 4 vCPUs (Intel Xeon).", "PBEsol+U search for the lowest filling of the orbitals (26 atoms, 4 k-points, spin-polarised, light settings): 1.8 min on 4 vCPUs (Intel Xeon).", "Together these used 4.5 vCPU-hours."]}}